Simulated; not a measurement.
{"material": "amorphous SiO₂/largely crystalline HfO₂ with an oxide layer of 50% Li and 50% Mg", "family": "dipole layers between amorphous silica and largely crystalline hafnia", "design": {"dopant": "Li", "codopant": "Mg", "share": 50}, "added_cations_1e14_per_cm2": {"Li": 3.63, "Mg": 3.63}, "method": "Learned potentials made this structure. NEP89 quenched the two films, and PET-MAD relaxed them, and then, with every mass set to 25 u, melted the middle of the stack at 5000 K, held it at 3200 K for 4.5 ps, cooled it to 1400 K in 9 ps and then to 100 K, and relaxed it. r²SCAN at 500 eV (PAW, Γ point, dipole correction) then relaxed it for up to 12 steps, towards 0.12 eV/Å. Atoms tagged 0 stayed where the potentials put them, and those tagged 2 moved as one body. The undoped stacks' and crystalline oxides' values were calculated beforehand in the DFT code, with the same PAW files. A threshold shift is the vacuum step of a blank, which is the same stack with a layer of HfO₂, less this stack's.", "check_against_measurements": "This method missed its check: for six elements, differences between mean shifts were 0.32 V off, where 0.25 was allowed and predicting no change gives 0.44. That supports a large change's direction, and not its size. The other quantities are unchecked. No measured shift was compared for Li.", "limits": "There is no silicon channel, gate metal or fixed charge, and the layer was put at the interface by hand. The potentials have no explicit long-range electrostatics. PET-MAD's energies favour large dipoles more than r²SCAN's do, so it probably exaggerates differences between layers. The slab's free faces can set its gap. The melt's height is fixed by an assumed volume for each oxide, which the added thickness mostly repeats.", "note": "This is one small glass. Its step scatters from glass to glass by 0.6 to 1.2 V, depending on the layer, so only the mean of many is a prediction. A state's shares are as the DFT code divides it among the atoms, and another division would give other shares.", "zero_of_the_shifts": "The blank only adds HfO₂ to HfO₂, which should shift nothing, yet its vacuum step lies 0.26 ± 0.05 V from that of the stack with no layer, for an unknown cause. So the zero of these shifts is unsure by about that much, and those from the blank were mostly more negative than the measured ones.", "threshold_shift_of_all_cells_V": {"mean": -0.678, "standard_error": 0.085, "cells": 128, "mean_from_the_stack_with_no_layer": -0.414}, "r2SCAN": {"vacuum_step_hafnia_less_silica_eV": 0.598, "slab_gap_eV": 3.62, "highest_filled_state_shares": {"O": 0.95, "Si": 0.0, "Hf": 0.05, "Li": 0.0, "Mg": 0.0}, "lowest_empty_state_shares": {"O": 0.66, "Si": 0.29, "Hf": 0.01, "Li": 0.02, "Mg": 0.02}, "threshold_shift_V": -2.225, "largest_force_left_eV_per_angstrom": 0.12, "dopants": {"Li": {"effective_coordination_number": 3.31, "oxygen_bond_angstrom": 1.941, "share_of_its_oxygens_on_Si": 0.4, "share_of_its_oxygens_on_Hf": 0.67}, "Mg": {"effective_coordination_number": 3.6, "oxygen_bond_angstrom": 2.0, "share_of_its_oxygens_on_Si": 0.83, "share_of_its_oxygens_on_Hf": 0.33}}, "Si_O_Si_bridges": 43, "oxygens_on_one_Si": 10, "O_O_bonds": 0}, "structure_from_the_learned_potentials": {"cell_angstrom": [10.5, 10.5, 28.0], "elements": "O O O Si O Si Si Si O O O O O O Si O Si Si O O O O O O Si O Si O O Si Si Si O Si O O O Si Si O O O O O O O O Si O O O Si O Si O O O O O O Si O Si O Si O Si O Si O Si O O O O O O O Hf O O O O O O Hf Hf Hf O Hf O Hf O O Hf O O O O O O O O O O Hf O O Hf O O O O Hf O Hf Hf O O O O Hf O Hf O O Hf O O O Hf Hf O O Hf Hf Hf Hf O Hf Hf O O Hf Li O Li Mg Li O O Li O Mg Mg O O Mg", "tags": "10100011111111100111100011000101010111110011101110101110000000100111000011211211212212221111122212121121122211221111222221211221111121222221222111111111111111", "positions_angstrom": [[3.018, 9.135, 11.387], [4.009, 0.845, 5.896], [9.3, 3.442, 12.788], [4.506, 9.771, 6.01], [3.148, 3.468, 6.363], [2.521, 4.906, 6.959], [2.726, 6.166, 9.538], [9.014, 2.988, 9.385], [4.942, 10.445, 12.464], [9.249, 0.488, 15.353], [8.168, 5.222, 14.333], [1.412, 7.543, 12.684], [1.616, 5.348, 10.431], [9.938, 5.95, 12.508], [6.572, 4.801, 14.077], [4.399, 2.02, 8.256], [7.486, 9.611, 6.202], [4.112, 2.232, 9.846], [5.87, 9.423, 17.075], [3.487, 0.854, 10.4], [3.942, 6.511, 10.536], [7.993, 0.663, 6.06], [10.472, 0.589, 6.445], [8.596, 8.468, 5.788], [4.297, 10.109, 11.023], [6.267, 7.52, 11.53], [9.773, 7.464, 6.343], [3.448, 8.718, 5.299], [9.188, 4.302, 8.473], [2.308, 4.232, 11.402], [3.411, 1.947, 6.958], [9.561, 4.808, 13.627], [0.634, 7.739, 5.454], [10.346, 2.529, 11.981], [2.069, 1.305, 7.616], [6.411, 9.334, 14.279], [3.792, 8.419, 13.767], [10.337, 7.508, 12.199], [2.403, 8.823, 12.876], [7.845, 3.184, 10.441], [2.666, 6.396, 6.251], [0.243, 10.16, 8.841], [10.334, 8.068, 10.619], [3.016, 3.314, 10.29], [6.488, 3.985, 12.658], [9.349, 5.873, 6.271], [5.492, 9.77, 9.969], [4.885, 9.8, 13.954], [1.914, 7.532, 9.109], [8.902, 1.745, 8.339], [5.441, 2.598, 10.658], [9.834, 4.478, 6.984], [6.154, 5.155, 10.286], [6.467, 3.777, 11.052], [10.307, 2.639, 10.328], [1.863, 9.152, 7.139], [10.144, 7.732, 7.92], [6.03, 9.548, 5.429], [9.42, 3.087, 6.179], [0.948, 4.583, 7.133], [9.185, 1.55, 6.739], [3.348, 5.159, 8.316], [5.58, 6.679, 10.395], [7.209, 9.273, 7.765], [2.166, 7.961, 6.025], [3.092, 4.882, 12.618], [0.475, 8.335, 9.154], [1.3, 3.256, 12.326], [1.078, 0.036, 7.501], [4.611, 9.432, 7.608], [5.838, 8.989, 8.563], [5.655, 7.423, 8.951], [3.414, 6.379, 17.047], [3.42, 4.836, 15.133], [1.711, 4.283, 22.648], [3.218, 4.429, 18.599], [8.399, 7.704, 18.76], [4.15, 0.774, 22.698], [10.034, 0.97, 17.238], [8.672, 5.664, 17.221], [1.746, 2.536, 20.692], [8.291, 0.234, 17.908], [1.71, 0.783, 22.645], [6.962, 7.777, 22.649], [0.622, 4.316, 18.898], [5.587, 4.277, 21.175], [0.339, 4.279, 21.173], [8.256, 6.026, 22.273], [0.685, 6.19, 17.022], [7.083, 2.234, 18.351], [0.543, 0.812, 19.019], [2.056, 6.148, 18.575], [6.303, 4.129, 18.642], [4.152, 4.276, 22.699], [5.587, 0.775, 21.176], [9.4, 0.778, 22.701], [6.438, 1.473, 16.586], [1.748, 9.527, 20.691], [8.414, 8.313, 16.01], [9.403, 4.278, 22.698], [0.146, 4.503, 14.805], [0.602, 7.804, 19.046], [9.719, 2.53, 20.883], [3.054, 0.798, 18.665], [4.258, 0.26, 15.056], [8.254, 9.525, 22.274], [9.724, 9.531, 20.885], [4.47, 2.525, 20.885], [7.473, 10.11, 16.026], [5.919, 6.323, 16.976], [6.997, 6.028, 20.69], [9.722, 6.028, 20.88], [3.111, 7.885, 19.038], [4.51, 4.576, 16.724], [5.81, 7.624, 19.14], [10.222, 4.336, 17.054], [8.252, 2.528, 22.276], [4.472, 9.524, 20.883], [6.998, 9.522, 20.692], [6.962, 4.28, 22.646], [1.712, 7.776, 22.642], [4.581, 0.671, 17.191], [1.748, 6.024, 20.686], [9.78, 7.696, 17.398], [8.944, 2.798, 17.606], [4.472, 6.025, 20.883], [0.336, 0.781, 21.175], [5.691, 0.94, 19.009], [0.441, 9.53, 17.078], [3.858, 2.598, 17.042], [1.887, 9.558, 18.599], [2.24, 2.647, 18.521], [9.404, 7.776, 22.695], [1.59, 9.893, 13.729], [0.339, 7.777, 21.17], [5.59, 7.775, 21.176], [3.003, 6.025, 22.271], [3.002, 2.527, 22.274], [4.152, 7.775, 22.699], [7.146, 6.121, 18.581], [3.004, 9.524, 22.273], [6.996, 2.526, 20.693], [6.959, 0.776, 22.646], [4.581, 7.894, 17.61], [2.473, 9.933, 15.402], [9.292, 8.45, 13.0], [7.306, 9.296, 18.911], [7.199, 7.857, 13.141], [0.226, 0.608, 10.45], [0.965, 2.563, 16.885], [6.016, 4.066, 15.367], [7.448, 6.57, 15.801], [10.244, 0.979, 12.251], [2.009, 4.076, 14.171], [4.013, 6.196, 13.771], [5.971, 6.312, 13.956], [3.266, 9.439, 17.034], [10.119, 10.213, 13.734]]}, "structure_after_r2SCAN": {"cell_angstrom": [10.5, 10.5, 28.0], "elements": "O O O Si O Si Si Si O O O O O O Si O Si Si O O O O O O Si O Si O O Si Si Si O Si O O O Si Si O O O O O O O O Si O O O Si O Si O O O O O O Si O Si O Si O Si O Si O Si O O O O O O O Hf O O O O O O Hf Hf Hf O Hf O Hf O O Hf O O O O O O O O O O Hf O O Hf O O O O Hf O Hf Hf O O O O Hf O Hf O O Hf O O O Hf Hf O O Hf Hf Hf Hf O Hf Hf O O Hf Li O Li Mg Li O O Li O Mg Mg O O Mg", "tags": "10100011111111100111100011000101010111110011101110101110000000100111000011211211212212221111122212121121122211221111222221211221111121222221222111111111111111", "positions_angstrom": [[3.194, 9.068, 11.338], [4.009, 0.845, 5.896], [9.394, 3.388, 12.728], [4.506, 9.771, 6.01], [3.148, 3.468, 6.363], [2.521, 4.906, 6.959], [2.764, 6.147, 9.556], [9.056, 2.989, 9.381], [5.087, 10.44, 12.431], [9.532, 0.429, 15.239], [8.288, 5.321, 14.118], [1.561, 7.53, 12.634], [1.651, 5.325, 10.436], [10.15, 5.866, 12.398], [6.698, 4.773, 13.996], [4.399, 2.02, 8.256], [7.486, 9.611, 6.202], [4.146, 2.218, 9.852], [6.211, 9.301, 16.95], [3.554, 0.839, 10.416], [3.995, 6.459, 10.542], [7.993, 0.663, 6.06], [10.472, 0.589, 6.445], [8.596, 8.468, 5.788], [4.405, 10.114, 11.014], [6.399, 7.448, 11.481], [9.773, 7.464, 6.343], [3.448, 8.718, 5.299], [9.188, 4.302, 8.473], [2.338, 4.202, 11.415], [3.411, 1.947, 6.958], [9.695, 4.769, 13.524], [0.634, 7.739, 5.454], [10.423, 2.434, 11.934], [2.069, 1.305, 7.616], [6.615, 9.259, 14.178], [3.955, 8.4, 13.735], [10.491, 7.444, 12.156], [2.581, 8.788, 12.827], [7.89, 3.155, 10.426], [2.666, 6.396, 6.251], [0.243, 10.16, 8.841], [10.423, 8.041, 10.59], [3.086, 3.331, 10.288], [6.56, 3.967, 12.584], [9.349, 5.873, 6.271], [5.593, 9.805, 9.944], [5.088, 9.744, 13.901], [1.963, 7.503, 9.064], [8.902, 1.745, 8.339], [5.501, 2.562, 10.621], [9.834, 4.478, 6.984], [6.185, 5.113, 10.192], [6.507, 3.758, 10.996], [10.344, 2.589, 10.285], [1.863, 9.152, 7.139], [10.144, 7.732, 7.92], [6.03, 9.548, 5.429], [9.42, 3.087, 6.179], [0.948, 4.583, 7.133], [9.185, 1.55, 6.739], [3.348, 5.159, 8.316], [5.631, 6.639, 10.379], [7.209, 9.273, 7.765], [2.166, 7.961, 6.025], [3.071, 4.858, 12.655], [0.533, 8.325, 9.125], [1.388, 3.118, 12.282], [1.078, 0.036, 7.501], [4.611, 9.432, 7.608], [5.838, 8.989, 8.563], [5.655, 7.423, 8.951], [3.758, 6.263, 16.831], [3.623, 4.503, 15.108], [2.104, 4.151, 22.494], [3.558, 4.319, 18.464], [8.768, 7.577, 18.608], [4.543, 0.642, 22.544], [10.368, 0.859, 17.094], [9.009, 5.543, 17.072], [2.14, 2.404, 20.537], [8.636, 0.111, 17.77], [2.103, 0.651, 22.49], [7.356, 7.645, 22.495], [0.977, 4.18, 18.753], [5.981, 4.145, 21.021], [0.733, 4.147, 21.018], [8.649, 5.894, 22.118], [1.032, 6.061, 16.866], [7.432, 2.113, 18.228], [0.918, 0.718, 18.844], [2.412, 6.029, 18.413], [6.634, 4.004, 18.516], [4.546, 4.144, 22.545], [5.981, 0.643, 21.022], [9.794, 0.646, 22.546], [6.769, 1.36, 16.456], [2.142, 9.395, 20.536], [8.753, 8.219, 15.867], [9.797, 4.146, 22.544], [0.267, 4.438, 14.702], [0.97, 7.686, 18.877], [10.112, 2.398, 20.728], [3.406, 0.656, 18.558], [4.498, 0.222, 15.0], [8.647, 9.393, 22.12], [10.117, 9.399, 20.731], [4.864, 2.393, 20.731], [7.787, 10.021, 15.908], [6.281, 6.199, 16.841], [7.391, 5.896, 20.535], [10.115, 5.896, 20.725], [3.483, 7.732, 18.882], [4.828, 4.421, 16.645], [6.184, 7.506, 18.984], [10.543, 4.214, 16.938], [8.646, 2.396, 22.121], [4.866, 9.392, 20.728], [7.392, 9.39, 20.538], [7.356, 4.148, 22.491], [2.105, 7.644, 22.488], [4.916, 0.537, 17.104], [2.142, 5.892, 20.532], [10.134, 7.58, 17.248], [9.288, 2.678, 17.492], [4.866, 5.893, 20.728], [0.73, 0.649, 21.021], [6.063, 0.798, 18.876], [0.797, 9.424, 16.904], [4.208, 2.458, 16.994], [2.245, 9.422, 18.45], [2.578, 2.508, 18.378], [9.797, 7.644, 22.541], [1.778, 9.891, 13.646], [0.733, 7.645, 21.016], [5.984, 7.643, 21.021], [3.397, 5.893, 22.117], [3.396, 2.395, 22.12], [4.546, 7.643, 22.545], [7.496, 6.001, 18.444], [3.397, 9.392, 22.119], [7.389, 2.394, 20.538], [7.353, 0.644, 22.491], [4.945, 7.754, 17.459], [2.691, 9.847, 15.348], [9.433, 8.356, 12.955], [7.654, 9.158, 18.759], [7.324, 7.711, 13.124], [-0.418, 0.422, 10.403], [1.308, 2.467, 16.674], [6.323, 3.943, 15.282], [7.865, 6.456, 15.745], [10.226, 0.888, 12.181], [2.135, 3.835, 14.198], [4.039, 6.053, 13.908], [5.98, 6.221, 13.905], [3.609, 9.295, 16.905], [10.311, 10.104, 13.658]]}, "run_times": ["melt and quench of 2 cells with the learned potential PET-MAD, 64 runs (158 atoms): 2,810 to 4,881 s each on 4 vCPUs (AMD EPYC, Intel Xeon).", "r²SCAN relaxation, 128 runs (158 atoms): 86 to 916 s each on 16 vCPUs (AMD EPYC, Intel Xeon).", "HSE06 single point, 4 runs (158 atoms): 367 to 1,049 s each on 16 vCPUs (AMD EPYC, Intel Xeon)."]}